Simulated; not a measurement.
{"formula": "Cs2InCrCl6", "space_group": "Fm-3m", "property": "effective masses", "method": {"name": "r²SCAN+U+rVV10 without spin–orbit coupling or phonons, as the bare bands' conductivity masses, averaged over each edge's carriers at 300 K", "program": "The DFT code and BoltzTraP2 26.3.1"}, "notes": ["The distance to the next band is the least at one k-point, among the states within 0.1 eV of the edge.", "The masses are averaged over magnetic domains.", "Spin–orbit coupling on its heavy atoms can change the masses markedly.", "The moments are held in their order, which a real crystal may have lost at 300 K. Another order, even of nearly the same energy, can halve or double a heavy mass.", "These masses can depend strongly on the U, and with the same U two codes differed by a quarter in one of our tests. Real carriers in such a crystal may hop as small polarons, which are left out.", "The remaining notes are on the crystal's structure and ground state.", "In our tests on five chlorides and bromides, the gap in r²SCAN with a U was up to 1.5 eV too narrow.", "r²SCAN+U+rVV10 can choose the wrong magnetic order, or give one to a crystal that really has none."], "caution": "Some of these results are doubtful; see the notes after them.", "structure": {"cell": {"a": 10.524}, "sites": [["Cs", "8c", 0.25, 0.25, 0.25], ["In", "4a", 0, 0, 0], ["Cr", "4b", 0.5, 0.5, 0.5], ["Cl", "24e", 0.2738, 0, 0]], "relaxed_in": "r²SCAN+U+rVV10 (U = 1 eV on Cr)", "starting_structure": "a calculated one from the Alexandria database"}, "values": {"electron_mass_mₑ": 3.0, "electron_density_of_states_mass_mₑ": 12, "effective_density_of_conduction_states_at_300_K_per_cm3": 1.1e+21, "distance_to_the_next_conduction_band_of_its_spin_eV": 0.0, "hole_mass_mₑ": 0.36, "hole_density_of_states_mass_mₑ": 0.81, "effective_density_of_valence_states_at_300_K_per_cm3": 1.8e+19, "distance_to_the_next_valence_band_of_its_spin_eV": 0.74}, "ground_state": {"method": "r²SCAN+U+rVV10", "program": "dft", "energy_above_hull_meV_per_atom": 28, "magnetic_order": "antiferromagnetic"}, "notes_on_the_results": {"notes": ["The magnetic cell is twice as large as the crystal's primitive cell. That folds the bands, so the next band can be the same one, brought from another wavevector."], "on_the_method": {"known_error": "We have no test on magnets or on bands as narrow as its electrons', whose masses depend strongly on the functional and the U, and whose real carriers often hop as small polarons."}}, "run_times": {"this_property": ["r²SCAN+U+rVV10 single point with band energies, 7 runs (20 atoms, 64 k-points, spin-polarised): from 13 s (bands at 1 k-point) to 4.1 min (bands at 320 k-points) on 16 vCPUs (Intel Xeon), summing to 12 min.", "BoltzTraP2, band interpolation and Boltzmann transport (20 atoms, 8 bands, 473 irreducible k-points): 8 s on 4 vCPUs (AMD EPYC).", "Together these used 3.2 vCPU-hours."]}}